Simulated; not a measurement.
{"formula": "MnRuIrSi", "space_group": "F-43m", "property": "magnetocrystalline anisotropy and orbital moments", "method": {"name": "r²SCAN with spin–orbit coupling, in the projected form, by second variation, summed by tetrahedra", "program": "dft", "known_error": "On 20 ferromagnetic metals in our tests, given their measured structures and orders, it had the measured easy direction for 16 and the anisotropy constant within a factor of two for 10, but another order can reverse its sign. r²SCAN has no unique form for spins that can tilt. On 60 random magnets with small cells, in the DFT code but with smearing, older PAW data and coarser k-meshes, the spin–orbit part in its multicollinear form, which we trust less, differed from the projected form's by a median of 21%, and had the other sign for 6. In the projected form, second variation came within 10% of self-consistent runs for 56 of the 58 of those that had both."}, "notes": ["With so heavy an element, second variation can be a third off a self-consistent result.", "The anisotropy is for 0 K, and includes the dipolar energy. We haven't tested the orbital moments against measurements.", "The remaining notes are on the crystal's structure and ground state.", "r²SCAN can give a metal moments that are too large, or that the real one lacks, and can choose the wrong order."], "caution": "The crystal's structure or ground state is in some doubt; see the notes after the results.", "structure": {"cell": {"a": 5.933}, "sites": [["Mn", "4a", 0, 0, 0], ["Ru", "4c", 0.25, 0.25, 0.25], ["Ir", "4d", 0.75, 0.75, 0.75], ["Si", "4b", 0.5, 0.5, 0.5]], "relaxed_in": "r²SCAN", "starting_structure": "a calculated one from the Alexandria database"}, "values": {"anisotropy_constant_MJ_per_m3": -1.29, "anisotropy_energy_meV_per_magnetic_atom": -0.42, "easy_plane_at_right_angles_to": "[1 −1 1]", "direction_is_clear_of_the_k_point_error": true, "orbital_moments_μB": {"spins along [1 −1 1]": {"Mn": 0.045, "Ru": -0.016}, "spins along [110]": {"Mn": 0.047, "Ru": -0.012}}}, "ground_state": {"method": "r²SCAN", "program": "dft", "energy_above_hull_meV_per_atom": 10, "magnetic_order": "antiferromagnetic"}, "notes_on_the_results": {"notes": ["In the calculated order, spins are opposed in 1/4 of the Mn–Mn pairs at 4.20 Å and in half at 5.93 Å. The real crystal's pattern can be another.", "Spin–orbit coupling is added to the collinear state by second variation. In r²SCAN the spin moments within atomic spheres are Mn ±3.61; Ru ±0.37 and ±0.17; Ir ±0.31 and ±0.14 μB. The magnetic atoms are taken to be those of Mn.", "The spins lie in the plane at right angles to [1 −1 1]. Along [1 −1 1] they cost 0.42 meV per magnetic atom more, so K = −1.29 MJ/m³, to within about 0.15 from the k-points and how they are summed. The order has less symmetry than the crystal, and this is for the domain whose spins are reversed by the shortest step along [1 −1 2] and kept by that along [121].", "In meV per magnetic atom, the energy along [110] less that along [1 −1 1] is made of −0.211 from spin–orbit coupling in second variation with smearing, −0.099 from removing the smearing and −0.111 from the dipolar fields between the atoms (without a sample's shape). Half the change in each element's spin–orbit energy is Mn +0.050, Ru −0.139, Ir −0.054, Si −0.003. That splits what two elements cause together equally between them, and would add up to the first part if second order were exact.", "Orbital moments are means over a site's atoms, projected on orthogonalised (Löwdin) atomic orbitals, in second variation, and positive where parallel to the atom's spin.", "The dipolar part is summed over the spin density of the run without spin–orbit coupling. It leaves out each atom's field on itself, taking an atom to be all the points that lie nearest to it.", "In its projected form, r²SCAN sees the spin density only along the direction that is being tested, so a tilt of the spins away from that direction has no exchange field.", "The finest k-mesh has 5,292 points. The directions' energies are summed on it by tetrahedra, which have no smearing but converge more slowly with the k-mesh. The density, the spin and orbital moments and the elements' shares have a Gaussian smearing of 0.1 eV. The PAW data and the cutoff, of 627 eV, are the defaults of the DFT code.", "The remaining notes are on the crystal's structure and ground state.", "In its magnetic order, a distortion strains the crystal by up to 0.2% and shifts atoms by up to 0.03 Å, which is averaged out in the structure that is given."]}, "run_times": {"this_property": ["r²SCAN single point (16 atoms, 196 k-points, spin-polarised): 20 s on 8 vCPUs (Intel Xeon).", "NumPy and SciPy, dipolar sum over the spin density: 5 s on 8 vCPUs (Intel Xeon).", "r²SCAN single point with force-theorem magnetic anisotropy, continued from the converged state, 3 runs (16 atoms, 196 k-points, spin-polarised): from 64 s to 12 min (5,292-point k-mesh for the non-self-consistent bands) on 8 vCPUs (Intel Xeon), summing to 18 min.", "Together these used 2.5 vCPU-hours."]}}